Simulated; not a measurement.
{"formula": "Ca8Bi5I", "space_group": "I-4", "property": "orbital make-up of the electronic states", "method": {"name": "r²SCAN+rVV10, with Löwdin's projections of the states", "program": "our DFT code", "known_error": "In our tests on 61 crystals, our DFT code and VASP agreed within 0.05 eV on a centre and 1 point on a share nine times in ten, but another choice of orbitals often changes a share by 10 to 60% of itself, and typically moves a centre by 0.1 eV, or by 0.3 for an early metal's d and 0.7 for a metal's p."}, "notes": ["Our DFT code projects the states on free atoms' orbitals, made orthogonal by Löwdin's method, and our own script averages over energy, so counts and shares are approximate.", "A shell's centre is the mean energy of the middle 80% of its filled states, over all its element's atoms, and its marks are the means around their 10% and 90% points. Its count includes its share of the bonds, so a formally empty shell has one too.", "Energies are from the valence-band top, and states are counted down to −17 eV. A shell may have gaps between its marks, so its centre is a mean and needn't be a level. Weight in a distant band can pull a mark far out, and the centre too.", "The shares of the highest filled and the lowest empty state are means over any states that are degenerate with them. Those within 0.3 eV can differ, since a flatter band nearby can outweigh that state.", "The rest of the states lies in shells that aren't named, such as most elements' outer s, or in no orbital, as between the atoms. At the lowest empty state it is so large that the named shells are a poor description. Most metals' empty p shells aren't projected on, so their neighbours' counts and shares take in part of that weight.", "The empty d shell of Ca is projected on for the shares, and not for the counts.", "The d shell of Ca is wide enough to take in part of the neighbours' states, so its weight in the filled states can be too high.", "These states are calculated without spin–orbit coupling, which would split Bi 6p and I 5p, and could mix or swap the make-up of the band edges.", "The remaining notes are on the crystal's structure and ground state.", "The ground state's two gaps alone don't show whether spin–orbit coupling has inverted the bands.", "Without spin–orbit coupling, the gap in r²SCAN+rVV10 of a compound of Pb, Bi or Po can be far wider than the real one, as it is in PbTe and Bi₂Te₃.", "With spin–orbit coupling a gap in r²SCAN+rVV10 is usually too narrow, unless the bands are inverted, so it needn't be nearer the real one than the gap without."], "values": {"filled_shells": {"Bi 6s": {"electrons_per_atom": 1.8, "centre_eV": -10.22, "lower_mark_eV": -10.5, "upper_mark_eV": -9.5}, "Bi 6p": {"electrons_per_atom": 4.9, "centre_eV": -1.65, "lower_mark_eV": -2.9, "upper_mark_eV": -0.6}, "I 5p": {"electrons_per_atom": 5.7, "centre_eV": -5.01, "lower_mark_eV": -5.1, "upper_mark_eV": -3.8}}, "shares_within_0.3_eV_of_the_valence_band_top_percent": {"Bi 6p": 72, "Ca 3d": 23, "I 5p": 1, "the rest": 3}, "shares_within_0.3_eV_of_the_conduction_band_bottom_percent": {"Ca 3d": 76, "Bi 6p": 3, "Bi 6s": 1, "the rest": 20}, "shares_of_the_highest_filled_state_percent": {"Bi 6p": 77, "Ca 3d": 17, "I 5p": 2, "the rest": 3}, "shares_of_the_lowest_empty_state_percent": {"Ca 3d": 33, "Bi 6s": 18, "the rest": 49}}, "structure": {"cell": {"a": 9.622, "c": 9.635}, "sites": [["Ca", "8g", 0.0745, 0.1658, 0.2993], ["Ca", "8g", 0.0769, 0.3163, 0.9314], ["Bi", "2a", 0, 0, 0], ["Bi", "8g", 0.132, 0.2495, 0.6159], ["I", "2c", 0, 0.5, 0.25]], "relaxed_in": "r²SCAN+rVV10", "starting_structure": "a calculated one from the Alexandria database"}, "ground_state": {"method": "r²SCAN+rVV10", "program": "our DFT code", "energy_above_hull_meV_per_atom": 0, "magnetic_order": "none"}, "run_times": {"this_property": ["Our DFT code, r²SCAN+rVV10 single point with density of states, 2 runs (14 atoms, 4×4×4 k-mesh, 8×8×8 k-mesh for the density of states): 46 to 81 s each on 16 vCPUs.", "Of these, the runs added for the analysis of the shells (methods run: r²SCAN+rVV10) used 12 vCPU-minutes.", "Of these, the runs added for the analysis of the band edges (methods run: r²SCAN+rVV10) used 22 vCPU-minutes.", "A calculation may also rest on runs that weren't added for it."]}}